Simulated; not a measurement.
{"material": "amorphous Zr₀.₇Si₀.₃O₁.₇₁N₀.₁₉ on GaN", "family": "amorphous insulators on GaN and silicon carbide", "design": {"channel": "GaN", "host": "Zr", "guest": "Si", "share": 0.3, "nitrogen": 0.1}, "what": "one periodic stack of amorphous Zr₀.₇Si₀.₃O₁.₇₁N₀.₁₉ and GaN(0001), with two interfaces", "formula": "Ga120Zr26H18N128O71Si11", "method": "Quenched from the melt with the learned potential PET-MAD, and partly relaxed in r²SCAN with the channel's inner planes held. The barriers use this stack's line-up, HSE06 edges for the channel, and dielectric-dependent PBE0 edges for the vibrating glass. The channel is two mirrored halves, whose backs are capped with hydrogen and face each other across a gap.", "check_against_measurements": {"summary": "Barriers for holes were compared with 18 photoemission values from three groups, mostly of simple oxides on GaN. A change of insulator within one group's values was 0.63 eV off, against 1.03 eV for predicting no change, but among the metal oxides alone it was hardly better than predicting no change. Barriers for electrons failed the same check (1.6 eV off, no better than no change), and oxynitrides, the interface's own dipole and the other properties are unchecked.", "properties": {"barrier for holes": {"bar": "missed, with an error in a change of 0.63 eV, where 0.5 was allowed and predicting no change gives 1.03", "least_change_taken_as_resolved": "0.65 eV"}}, "failed": {"barrier for electrons": "an error in a change of 1.63 eV, against a bar of 0.50 and 1.60 for predicting no change"}}, "known_limit": "Against 12 measured cases on GaN and SiC, ten of this method's conduction edges were within about 0.8 eV, as often high as low. MgO's was about 3 eV too low, and that of an oxide of Al and Ti 1.5 eV too high. So a change in the barrier for electrons between insulators was no better than predicting none.", "caveats": ["By our own rule, a cell is partly crystallised if its cations' strongest Bragg peak is over half a perfect crystal's. Glassy ones have 0.15 to 0.4 of it, and some lie between.", "The hybrid's gaps of these glasses can miss those of real films by about 2 eV either way. Silica's is 9.9 eV against a measured 8.9 (Afanas'ev and Stesmans, 2000), and MgO's barriers on GaN are 2.3 eV for holes and 0.1 for electrons, against a measured 1.2 and 2.8 (Supardan and colleagues, 2019)."], "against_photoemission": "This very pair wasn't compared. In the check's ZrO₂ on GaN, the insulator's conduction edge over the channel's valence edge is 0.32 eV below one group's measured value, and the barrier for holes is 0.75 eV above one group's measured value. Nitrogen moves the valence edge, and this design may miss by another amount.", "quench_ps": 13.8, "partly_crystallised": false, "strongest_bragg_peak_of_the_cations": 0.232, "barriers_ev": {"electrons": 2.15, "holes": 0.378}, "r2scan_gap_at_one_k_point_ev": 1.806, "largest_force_left_ev_angstrom": 0.037, "structure_from_learned_potential": {"lattice_angstrom": [[9.567, 5.524, 0.0], [-9.567, 5.524, 0.0], [0.0, 0.0, 44.61]], "sites_fractional": [["Ga", 0.9997, 0.4991, 0.63], ["Ga", 0.1707, 0.8354, 0.6276], ["Ga", 0.9955, 0.9991, 0.6267], ["Ga", 0.1698, 0.3302, 0.6301], ["Ga", 0.3339, 0.6637, 0.6301], ["Ga", 0.3344, 0.1646, 0.6311], ["Ga", 0.5033, 0.5025, 0.6262], ["Ga", 0.6667, 0.8336, 0.6241], ["Ga", 0.5019, 0.0, 0.6288], ["Ga", 0.6652, 0.3297, 0.6309], ["Ga", 0.836, 0.6656, 0.6235], ["Ga", 0.8353, 0.1717, 0.6284], ["N", 0.1681, 0.6651, 0.6152], ["N", 0.3365, 0.0031, 0.6146], ["N", 0.1688, 0.1645, 0.6151], ["N", 0.3334, 0.4988, 0.6151], ["N", 0.4972, 0.83, 0.6143], ["N", 0.4989, 0.3322, 0.6158], ["N", 0.6683, 0.667, 0.6119], ["N", 0.8316, 0.0027, 0.613], ["N", 0.6665, 0.1669, 0.6145], ["N", 0.8309, 0.4943, 0.6145], ["N", 0.0036, 0.8355, 0.6136], ["N", 0.0061, 0.3353, 0.6154], ["Ga", 0.1668, 0.6659, 0.5711], ["Ga", 0.334, 0.0011, 0.5708], ["Ga", 0.1681, 0.1671, 0.571], ["Ga", 0.3326, 0.4999, 0.5708], ["Ga", 0.4984, 0.8328, 0.5704], ["Ga", 0.4998, 0.3322, 0.5712], ["Ga", 0.6664, 0.6664, 0.5688], ["Ga", 0.8335, 0.0013, 0.5697], ["Ga", 0.6665, 0.1667, 0.5709], ["Ga", 0.8328, 0.4974, 0.5705], ["Ga", 0.0015, 0.8345, 0.5698], ["Ga", 0.0013, 0.3338, 0.5712], ["N", 0.0, 0.5, 0.5564], ["N", 0.1667, 0.8333, 0.5564], ["N", 0.0, 0.0, 0.5564], ["N", 0.1667, 0.3333, 0.5564], ["N", 0.3333, 0.6667, 0.5564], ["N", 0.3333, 0.1667, 0.5564], ["N", 0.5, 0.5, 0.5564], ["N", 0.6667, 0.8333, 0.5564], ["N", 0.5, 0.0, 0.5564], ["N", 0.6667, 0.3333, 0.5564], ["N", 0.8333, 0.6667, 0.5564], ["N", 0.8333, 0.1667, 0.5564], ["Ga", 0.0, 0.5, 0.5125], ["Ga", 0.1667, 0.8333, 0.5125], ["Ga", 0.0, 0.0, 0.5125], ["Ga", 0.1667, 0.3333, 0.5125], ["Ga", 0.3333, 0.6667, 0.5125], ["Ga", 0.3333, 0.1667, 0.5125], ["Ga", 0.5, 0.5, 0.5125], ["Ga", 0.6667, 0.8333, 0.5125], ["Ga", 0.5, 0.0, 0.5125], ["Ga", 0.6667, 0.3333, 0.5125], ["Ga", 0.8333, 0.6667, 0.5125], ["Ga", 0.8333, 0.1667, 0.5125], ["N", 0.1667, 0.6667, 0.4982], ["N", 0.3333, 1.0, 0.4982], ["N", 0.1667, 0.1667, 0.4982], ["N", 0.3333, 0.5, 0.4982], ["N", 0.5, 0.8333, 0.4982], ["N", 0.5, 0.3333, 0.4982], ["N", 0.6667, 0.6667, 0.4982], ["N", 0.8333, 1.0, 0.4982], ["N", 0.6667, 0.1667, 0.4982], ["N", 0.8333, 0.5, 0.4982], ["N", 0.0, 0.8333, 0.4982], ["N", 1.0, 0.3333, 0.4982], ["Ga", 0.1667, 0.6667, 0.4543], ["Ga", 0.3333, 1.0, 0.4543], ["Ga", 0.1667, 0.1667, 0.4543], ["Ga", 0.3333, 0.5, 0.4543], ["Ga", 0.5, 0.8333, 0.4543], ["Ga", 0.5, 0.3333, 0.4543], ["Ga", 0.6667, 0.6667, 0.4543], ["Ga", 0.8333, 1.0, 0.4543], ["Ga", 0.6667, 0.1667, 0.4543], ["Ga", 0.8333, 0.5, 0.4543], ["Ga", 0.0, 0.8333, 0.4543], ["Ga", 1.0, 0.3333, 0.4543], ["N", 0.0, 0.5, 0.4399], ["N", 0.1667, 0.8333, 0.4399], ["N", 0.0, 0.0, 0.4399], ["N", 0.1667, 0.3333, 0.4399], ["N", 0.3333, 0.6667, 0.4399], ["N", 0.3333, 0.1667, 0.4399], ["N", 0.5, 0.5, 0.4399], ["N", 0.6667, 0.8333, 0.4399], ["N", 0.5, 0.0, 0.4399], ["N", 0.6667, 0.3333, 0.4399], ["N", 0.8333, 0.6667, 0.4399], ["N", 0.8333, 0.1667, 0.4399], ["Ga", 0.0, 0.5, 0.3961], ["Ga", 0.1667, 0.8333, 0.3961], ["Ga", 0.0, 0.0, 0.3961], ["Ga", 0.1667, 0.3333, 0.3961], ["Ga", 0.3333, 0.6667, 0.3961], ["Ga", 0.3333, 0.1667, 0.3961], ["Ga", 0.5, 0.5, 0.3961], ["Ga", 0.6667, 0.8333, 0.3961], ["Ga", 0.5, 0.0, 0.3961], ["Ga", 0.6667, 0.3333, 0.3961], ["Ga", 0.8333, 0.6667, 0.3961], ["Ga", 0.8333, 0.1667, 0.3961], ["N", 0.1667, 0.6667, 0.3817], ["N", 0.3333, 1.0, 0.3817], ["N", 0.1667, 0.1667, 0.3817], ["N", 0.3333, 0.5, 0.3817], ["N", 0.5, 0.8333, 0.3817], ["N", 0.5, 0.3333, 0.3817], ["N", 0.6667, 0.6667, 0.3817], ["N", 0.8333, 1.0, 0.3817], ["N", 0.6667, 0.1667, 0.3817], ["N", 0.8333, 0.5, 0.3817], ["N", 0.0, 0.8333, 0.3817], ["N", 1.0, 0.3333, 0.3817], ["H", 0.3333, 1.0, 0.3589], ["H", 0.1667, 0.1667, 0.3589], ["H", 0.3333, 0.5, 0.3589], ["H", 0.5, 0.8333, 0.3589], ["H", 0.6667, 0.6667, 0.3589], ["H", 0.6667, 0.1667, 0.3589], ["H", 0.8333, 0.5, 0.3589], ["H", 0.0, 0.8333, 0.3589], ["H", 1.0, 0.3333, 0.3589], ["Ga", 0.9988, 0.4983, 0.0021], ["Ga", 0.1634, 0.8297, 0.9956], ["Ga", 0.0021, 0.0012, 0.0021], ["Ga", 0.1705, 0.3363, 0.0018], ["Ga", 0.337, 0.6683, 0.9994], ["Ga", 0.3327, 0.1726, 0.9962], ["Ga", 0.5049, 0.5024, 0.0011], ["Ga", 0.671, 0.83, 0.9971], ["Ga", 0.5072, 0.0038, 0.9976], ["Ga", 0.6659, 0.3317, 0.004], ["Ga", 0.8344, 0.6651, 0.004], ["Ga", 0.8357, 0.1641, 0.0004], ["N", 0.1684, 0.6677, 0.0132], ["N", 0.3343, 0.0016, 0.0094], ["N", 0.17, 0.1693, 0.0149], ["N", 0.3386, 0.5044, 0.0152], ["N", 0.5044, 0.8362, 0.0128], ["N", 0.4977, 0.332, 0.0147], ["N", 0.6679, 0.6667, 0.0155], ["N", 0.8317, 0.9968, 0.0149], ["N", 0.6687, 0.1647, 0.0149], ["N", 0.8347, 0.4984, 0.0173], ["N", 0.0037, 0.833, 0.0145], ["N", 0.0013, 0.3319, 0.0144], ["Ga", 0.1676, 0.6678, 0.0575], ["Ga", 0.3335, 0.0005, 0.056], ["Ga", 0.168, 0.1672, 0.0582], ["Ga", 0.3344, 0.5013, 0.0585], ["Ga", 0.5013, 0.8341, 0.057], ["Ga", 0.4985, 0.3328, 0.0583], ["Ga", 0.6662, 0.6671, 0.0587], ["Ga", 0.8323, 0.9988, 0.0581], ["Ga", 0.6667, 0.1653, 0.0584], ["Ga", 0.8337, 0.4997, 0.0598], ["Ga", 0.0016, 0.8336, 0.0582], ["Ga", 0.9999, 0.3327, 0.0584], ["N", 0.0, 0.5, 0.0726], ["N", 0.1667, 0.8333, 0.0726], ["N", 0.0, 0.0, 0.0726], ["N", 0.1667, 0.3333, 0.0726], ["N", 0.3333, 0.6667, 0.0726], ["N", 0.3333, 0.1667, 0.0726], ["N", 0.5, 0.5, 0.0726], ["N", 0.6667, 0.8333, 0.0726], ["N", 0.5, 0.0, 0.0726], ["N", 0.6667, 0.3333, 0.0726], ["N", 0.8333, 0.6667, 0.0726], ["N", 0.8333, 0.1667, 0.0726], ["Ga", 0.0, 0.5, 0.1164], ["Ga", 0.1667, 0.8333, 0.1164], ["Ga", 0.0, 0.0, 0.1164], ["Ga", 0.1667, 0.3333, 0.1164], ["Ga", 0.3333, 0.6667, 0.1164], ["Ga", 0.3333, 0.1667, 0.1164], ["Ga", 0.5, 0.5, 0.1164], ["Ga", 0.6667, 0.8333, 0.1164], ["Ga", 0.5, 0.0, 0.1164], ["Ga", 0.6667, 0.3333, 0.1164], ["Ga", 0.8333, 0.6667, 0.1164], ["Ga", 0.8333, 0.1667, 0.1164], ["N", 0.1667, 0.6667, 0.1308], ["N", 0.3333, 1.0, 0.1308], ["N", 0.1667, 0.1667, 0.1308], ["N", 0.3333, 0.5, 0.1308], ["N", 0.5, 0.8333, 0.1308], ["N", 0.5, 0.3333, 0.1308], ["N", 0.6667, 0.6667, 0.1308], ["N", 0.8333, 1.0, 0.1308], ["N", 0.6667, 0.1667, 0.1308], ["N", 0.8333, 0.5, 0.1308], ["N", 0.0, 0.8333, 0.1308], ["N", 1.0, 0.3333, 0.1308], ["Ga", 0.1667, 0.6667, 0.1747], ["Ga", 0.3333, 1.0, 0.1747], ["Ga", 0.1667, 0.1667, 0.1747], ["Ga", 0.3333, 0.5, 0.1747], ["Ga", 0.5, 0.8333, 0.1747], ["Ga", 0.5, 0.3333, 0.1747], ["Ga", 0.6667, 0.6667, 0.1747], ["Ga", 0.8333, 1.0, 0.1747], ["Ga", 0.6667, 0.1667, 0.1747], ["Ga", 0.8333, 0.5, 0.1747], ["Ga", 0.0, 0.8333, 0.1747], ["Ga", 1.0, 0.3333, 0.1747], ["N", 0.0, 0.5, 0.189], ["N", 0.1667, 0.8333, 0.189], ["N", 0.0, 0.0, 0.189], ["N", 0.1667, 0.3333, 0.189], ["N", 0.3333, 0.6667, 0.189], ["N", 0.3333, 0.1667, 0.189], ["N", 0.5, 0.5, 0.189], ["N", 0.6667, 0.8333, 0.189], ["N", 0.5, 0.0, 0.189], ["N", 0.6667, 0.3333, 0.189], ["N", 0.8333, 0.6667, 0.189], ["N", 0.8333, 0.1667, 0.189], ["Ga", 0.0, 0.5, 0.2329], ["Ga", 0.1667, 0.8333, 0.2329], ["Ga", 0.0, 0.0, 0.2329], ["Ga", 0.1667, 0.3333, 0.2329], ["Ga", 0.3333, 0.6667, 0.2329], ["Ga", 0.3333, 0.1667, 0.2329], ["Ga", 0.5, 0.5, 0.2329], ["Ga", 0.6667, 0.8333, 0.2329], ["Ga", 0.5, 0.0, 0.2329], ["Ga", 0.6667, 0.3333, 0.2329], ["Ga", 0.8333, 0.6667, 0.2329], ["Ga", 0.8333, 0.1667, 0.2329], ["N", 0.1667, 0.6667, 0.2472], ["N", 0.3333, 1.0, 0.2472], ["N", 0.1667, 0.1667, 0.2472], ["N", 0.3333, 0.5, 0.2472], ["N", 0.5, 0.8333, 0.2472], ["N", 0.5, 0.3333, 0.2472], ["N", 0.6667, 0.6667, 0.2472], ["N", 0.8333, 1.0, 0.2472], ["N", 0.6667, 0.1667, 0.2472], ["N", 0.8333, 0.5, 0.2472], ["N", 0.0, 0.8333, 0.2472], ["N", 1.0, 0.3333, 0.2472], ["H", 0.3333, 1.0, 0.2701], ["H", 0.1667, 0.1667, 0.2701], ["H", 0.3333, 0.5, 0.2701], ["H", 0.5, 0.8333, 0.2701], ["H", 0.6667, 0.6667, 0.2701], ["H", 0.6667, 0.1667, 0.2701], ["H", 0.8333, 0.5, 0.2701], ["H", 0.0, 0.8333, 0.2701], ["H", 1.0, 0.3333, 0.2701], ["O", 0.166, 0.8122, 0.8841], ["Zr", 0.3312, 0.8246, 0.6939], ["Zr", 0.3038, 0.2172, 0.8231], ["Zr", 0.5349, 0.8657, 0.8213], ["Zr", 0.9876, 0.7367, 0.6994], ["O", 0.482, 0.9698, 0.6692], ["O", 0.5634, 0.7118, 0.8382], ["O", 0.6819, 0.3382, 0.9632], ["O", 0.6082, 0.5291, 0.8865], ["O", 0.6435, 0.5881, 0.7774], ["O", 0.177, 0.8718, 0.7634], ["Zr", 0.7566, 0.004, 0.7633], ["O", 0.3407, 0.6778, 0.9577], ["O", 0.4338, 0.9474, 0.892], ["Zr", 0.9238, 0.1687, 0.8242], ["Si", 0.8949, 0.5775, 0.8188], ["Zr", 0.5097, 0.8175, 0.9296], ["O", 0.6526, 0.3145, 0.7432], ["O", 0.656, 0.9884, 0.7251], ["Zr", 0.437, 0.5655, 0.8741], ["O", 0.0675, 0.9291, 0.7167], ["O", 0.0125, 0.0755, 0.8995], ["O", 0.8655, 0.2355, 0.8574], ["O", 0.042, 0.3415, 0.9031], ["N", 0.3348, 0.6798, 0.8982], ["Si", 0.6857, 0.6827, 0.6786], ["O", 0.3372, 0.6529, 0.6735], ["O", 0.9655, 0.4858, 0.9608], ["O", 0.7264, 0.2428, 0.9145], ["O", 0.9205, 0.5077, 0.8493], ["O", 0.5614, 0.0615, 0.8373], ["Zr", 0.5031, 0.223, 0.7047], ["O", 0.2057, 0.3225, 0.6716], ["Zr", 0.1533, 0.2526, 0.8838], ["O", 0.8749, 0.7936, 0.9145], ["N", 0.5731, 0.8129, 0.7792], ["O", 0.5522, 0.0184, 0.9552], ["O", 0.2093, 0.3784, 0.9612], ["O", 0.6818, 0.8217, 0.6666], ["O", 0.4896, 0.2277, 0.8071], ["Zr", 0.873, 0.9743, 0.9309], ["O", 0.8156, 0.521, 0.9162], ["Zr", 0.1394, 0.1243, 0.6944], ["Si", 0.3398, 0.9195, 0.7559], ["Si", 0.3426, 0.3682, 0.9455], ["N", 0.7025, 0.1646, 0.7856], ["O", 0.7322, 0.5581, 0.8327], ["O", 0.004, 0.0099, 0.9621], ["Zr", 0.1456, 0.3465, 0.7669], ["O", 0.8216, 0.4625, 0.7894], ["N", 0.6713, 0.7996, 0.9552], ["O", 0.0533, 0.5678, 0.9064], ["Zr", 0.4517, 0.1202, 0.8702], ["O", 0.9076, 0.3365, 0.748], ["O", 0.0399, 0.3661, 0.8043], ["Zr", 0.6807, 0.64, 0.928], ["N", 0.4134, 0.9584, 0.79], ["N", 0.2917, 0.5831, 0.7834], ["O", 0.1014, 0.1836, 0.8403], ["O", 0.7, 0.9983, 0.9146], ["Zr", 0.1848, 0.5512, 0.8212], ["O", 0.7193, 0.6961, 0.7134], ["Si", 0.7027, 0.1191, 0.9366], ["Zr", 0.7849, 0.0104, 0.6922], ["N", 0.3215, 0.4173, 0.9105], ["O", 0.1379, 0.6858, 0.7132], ["O", 0.298, 0.0158, 0.8399], ["O", 0.174, 0.8309, 0.6689], ["O", 0.9786, 0.4971, 0.6703], ["O", 0.8232, 0.6807, 0.6648], ["O", 0.7597, 0.9644, 0.8174], ["Zr", 0.3516, 0.4909, 0.6996], ["O", 0.3685, 0.7956, 0.7416], ["O", 0.184, 0.1968, 0.7361], ["O", 0.2787, 0.3196, 0.7895], ["O", 0.4626, 0.4228, 0.8416], ["O", 0.8311, 0.1758, 0.6693], ["O", 0.0757, 0.6498, 0.8093], ["Zr", 0.7294, 0.7375, 0.8062], ["O", 0.6255, 0.3156, 0.865], ["O", 0.1334, 0.804, 0.9545], ["O", 0.3853, 0.0164, 0.7251], ["O", 0.3229, 0.1513, 0.6746], ["Si", 0.8169, 0.475, 0.9511], ["O", 0.8469, 0.8704, 0.7703], ["Zr", 0.0015, 0.479, 0.7134], ["O", 0.3215, 0.7694, 0.843], ["Si", 0.304, 0.7961, 0.8796], ["O", 0.974, 0.0125, 0.6674], ["O", 0.4502, 0.6212, 0.7322], ["O", 0.9188, 0.0523, 0.7244], ["Si", 0.7763, 0.3235, 0.7679], ["O", 0.8331, 0.1484, 0.9587], ["Zr", 0.1754, 0.8679, 0.8106], ["Zr", 0.0479, 0.0027, 0.7593], ["O", 0.3318, 0.2231, 0.9561], ["O", 0.5342, 0.5527, 0.6677], ["Si", 0.4227, 0.6965, 0.7609], ["O", 0.4982, 0.4943, 0.9581], ["O", 0.322, 0.2017, 0.8735], ["O", 0.9319, 0.748, 0.8123], ["O", 0.9769, 0.1405, 0.7778], ["Si", 0.611, 0.4496, 0.8557], ["Zr", 0.6792, 0.5229, 0.74], ["Zr", 0.0268, 0.7327, 0.918], ["O", 0.626, 0.2968, 0.6713], ["Si", 0.5447, 0.1178, 0.8035], ["O", 0.4852, 0.3915, 0.7154], ["Zr", 0.8827, 0.383, 0.8861], ["Zr", 0.1887, 0.5175, 0.926], ["N", 0.8753, 0.5684, 0.7249], ["O", 0.5829, 0.7223, 0.9026], ["O", 0.1722, 0.4407, 0.7233], ["O", 0.2418, 0.4636, 0.8547], ["O", 0.1488, 0.0339, 0.7987], ["O", 0.8131, 0.6172, 0.9636]]}, "structure_after_r2scan": {"lattice_angstrom": [[9.567, 5.524, 0.0], [-9.567, 5.524, 0.0], [0.0, 0.0, 44.61]], "sites_fractional": [["Ga", 0.9984, 0.4992, 0.6303], ["Ga", 0.1697, 0.8354, 0.6279], ["Ga", 0.9937, 0.9993, 0.6272], ["Ga", 0.1684, 0.3307, 0.6304], ["Ga", 0.3329, 0.6639, 0.6305], ["Ga", 0.3328, 0.1648, 0.6314], ["Ga", 0.5017, 0.5023, 0.6267], ["Ga", 0.6655, 0.8338, 0.6244], ["Ga", 0.5005, 0.9998, 0.629], ["Ga", 0.6636, 0.3295, 0.6314], ["Ga", 0.8343, 0.6656, 0.6243], ["Ga", 0.8339, 0.1717, 0.6289], ["N", 0.1673, 0.6654, 0.6152], ["N", 0.3354, 0.0033, 0.6146], ["N", 0.1673, 0.1647, 0.6151], ["N", 0.3325, 0.4992, 0.6151], ["N", 0.4961, 0.8299, 0.6142], ["N", 0.4977, 0.3323, 0.6158], ["N", 0.6672, 0.6671, 0.612], ["N", 0.8301, 0.0029, 0.613], ["N", 0.6653, 0.1672, 0.6146], ["N", 0.8294, 0.4948, 0.6147], ["N", 0.002, 0.8352, 0.6139], ["N", 0.0045, 0.3353, 0.6155], ["Ga", 0.1668, 0.666, 0.5713], ["Ga", 0.334, 0.0013, 0.571], ["Ga", 0.1678, 0.1671, 0.5712], ["Ga", 0.3325, 0.5, 0.571], ["Ga", 0.4982, 0.8328, 0.5705], ["Ga", 0.4997, 0.3322, 0.5715], ["Ga", 0.6664, 0.6665, 0.5691], ["Ga", 0.8334, 0.0014, 0.5699], ["Ga", 0.6664, 0.1668, 0.5711], ["Ga", 0.8325, 0.4976, 0.5709], ["Ga", 0.0012, 0.8344, 0.5702], ["Ga", 0.0011, 0.3338, 0.5714], ["N", 0.0, 0.5, 0.5564], ["N", 0.1667, 0.8333, 0.5564], ["N", 0.0, 0.0, 0.5564], ["N", 0.1667, 0.3333, 0.5564], ["N", 0.3333, 0.6667, 0.5564], ["N", 0.3333, 0.1667, 0.5564], ["N", 0.5, 0.5, 0.5564], ["N", 0.6667, 0.8333, 0.5564], ["N", 0.5, 0.0, 0.5564], ["N", 0.6667, 0.3333, 0.5564], ["N", 0.8333, 0.6667, 0.5564], ["N", 0.8333, 0.1667, 0.5564], ["Ga", 0.0, 0.5, 0.5125], ["Ga", 0.1667, 0.8333, 0.5125], ["Ga", 0.0, 0.0, 0.5125], ["Ga", 0.1667, 0.3333, 0.5125], ["Ga", 0.3333, 0.6667, 0.5125], ["Ga", 0.3333, 0.1667, 0.5125], ["Ga", 0.5, 0.5, 0.5125], ["Ga", 0.6667, 0.8333, 0.5125], ["Ga", 0.5, 0.0, 0.5125], ["Ga", 0.6667, 0.3333, 0.5125], ["Ga", 0.8333, 0.6667, 0.5125], ["Ga", 0.8333, 0.1667, 0.5125], ["N", 0.1667, 0.6667, 0.4982], ["N", 0.3333, 1.0, 0.4982], ["N", 0.1667, 0.1667, 0.4982], ["N", 0.3333, 0.5, 0.4982], ["N", 0.5, 0.8333, 0.4982], ["N", 0.5, 0.3333, 0.4982], ["N", 0.6667, 0.6667, 0.4982], ["N", 0.8333, 1.0, 0.4982], ["N", 0.6667, 0.1667, 0.4982], ["N", 0.8333, 0.5, 0.4982], ["N", 0.0, 0.8333, 0.4982], ["N", 1.0, 0.3333, 0.4982], ["Ga", 0.1667, 0.6667, 0.4543], ["Ga", 0.3333, 1.0, 0.4543], ["Ga", 0.1667, 0.1667, 0.4543], ["Ga", 0.3333, 0.5, 0.4543], ["Ga", 0.5, 0.8333, 0.4543], ["Ga", 0.5, 0.3333, 0.4543], ["Ga", 0.6667, 0.6667, 0.4543], ["Ga", 0.8333, 1.0, 0.4543], ["Ga", 0.6667, 0.1667, 0.4543], ["Ga", 0.8333, 0.5, 0.4543], ["Ga", 0.0, 0.8333, 0.4543], ["Ga", 1.0, 0.3333, 0.4543], ["N", 0.0, 0.5, 0.4399], ["N", 0.1667, 0.8333, 0.4399], ["N", 0.0, 0.0, 0.4399], ["N", 0.1667, 0.3333, 0.4399], ["N", 0.3333, 0.6667, 0.4399], ["N", 0.3333, 0.1667, 0.4399], ["N", 0.5, 0.5, 0.4399], ["N", 0.6667, 0.8333, 0.4399], ["N", 0.5, 0.0, 0.4399], ["N", 0.6667, 0.3333, 0.4399], ["N", 0.8333, 0.6667, 0.4399], ["N", 0.8333, 0.1667, 0.4399], ["Ga", 0.0, 0.5, 0.3961], ["Ga", 0.1667, 0.8333, 0.3961], ["Ga", 0.0, 0.0, 0.3961], ["Ga", 0.1667, 0.3333, 0.3961], ["Ga", 0.3333, 0.6667, 0.3961], ["Ga", 0.3333, 0.1667, 0.3961], ["Ga", 0.5, 0.5, 0.3961], ["Ga", 0.6667, 0.8333, 0.3961], ["Ga", 0.5, 0.0, 0.3961], ["Ga", 0.6667, 0.3333, 0.3961], ["Ga", 0.8333, 0.6667, 0.3961], ["Ga", 0.8333, 0.1667, 0.3961], ["N", 0.1667, 0.6667, 0.3817], ["N", 0.3333, 1.0, 0.3817], ["N", 0.1667, 0.1667, 0.3817], ["N", 0.3333, 0.5, 0.3817], ["N", 0.5, 0.8333, 0.3817], ["N", 0.5, 0.3333, 0.3817], ["N", 0.6667, 0.6667, 0.3817], ["N", 0.8333, 1.0, 0.3817], ["N", 0.6667, 0.1667, 0.3817], ["N", 0.8333, 0.5, 0.3817], ["N", 0.0, 0.8333, 0.3817], ["N", 1.0, 0.3333, 0.3817], ["H", 0.3333, 1.0, 0.3589], ["H", 0.1667, 0.1667, 0.3589], ["H", 0.3333, 0.5, 0.3589], ["H", 0.5, 0.8333, 0.3589], ["H", 0.6667, 0.6667, 0.3589], ["H", 0.6667, 0.1667, 0.3589], ["H", 0.8333, 0.5, 0.3589], ["H", 0.0, 0.8333, 0.3589], ["H", 1.0, 0.3333, 0.3589], ["Ga", 0.9973, 0.4985, 0.0021], ["Ga", 0.1623, 0.8301, 0.9958], ["Ga", 0.0009, 0.0014, 0.0021], ["Ga", 0.1695, 0.337, 0.002], ["Ga", 0.3363, 0.6689, 0.9994], ["Ga", 0.3317, 0.1736, 0.9966], ["Ga", 0.5037, 0.5023, 0.0011], ["Ga", 0.6697, 0.8299, 0.997], ["Ga", 0.5064, 0.0042, 0.9977], ["Ga", 0.6647, 0.3322, 0.004], ["Ga", 0.8334, 0.6654, 0.0039], ["Ga", 0.8347, 0.164, 0.0005], ["N", 0.1673, 0.6677, 0.0133], ["N", 0.3337, 0.0024, 0.0095], ["N", 0.1687, 0.1697, 0.0149], ["N", 0.3381, 0.5049, 0.0152], ["N", 0.5035, 0.8369, 0.0129], ["N", 0.497, 0.3325, 0.0149], ["N", 0.6669, 0.6665, 0.0155], ["N", 0.8308, 0.9972, 0.015], ["N", 0.6682, 0.1654, 0.0149], ["N", 0.8337, 0.4988, 0.0173], ["N", 0.0027, 0.8333, 0.0145], ["N", 0.0003, 0.3324, 0.0144], ["Ga", 0.1674, 0.6678, 0.0574], ["Ga", 0.3333, 0.0005, 0.056], ["Ga", 0.1676, 0.1672, 0.0582], ["Ga", 0.3344, 0.5015, 0.0584], ["Ga", 0.5012, 0.8342, 0.057], ["Ga", 0.4984, 0.333, 0.0583], ["Ga", 0.6661, 0.6672, 0.0586], ["Ga", 0.8321, 0.9988, 0.0581], ["Ga", 0.6666, 0.1654, 0.0584], ["Ga", 0.8336, 0.4999, 0.0598], ["Ga", 0.0014, 0.8336, 0.0582], ["Ga", 0.9998, 0.3328, 0.0584], ["N", 0.0, 0.5, 0.0726], ["N", 0.1667, 0.8333, 0.0726], ["N", 0.0, 0.0, 0.0726], ["N", 0.1667, 0.3333, 0.0726], ["N", 0.3333, 0.6667, 0.0726], ["N", 0.3333, 0.1667, 0.0726], ["N", 0.5, 0.5, 0.0726], ["N", 0.6667, 0.8333, 0.0726], ["N", 0.5, 0.0, 0.0726], ["N", 0.6667, 0.3333, 0.0726], ["N", 0.8333, 0.6667, 0.0726], ["N", 0.8333, 0.1667, 0.0726], ["Ga", 0.0, 0.5, 0.1164], ["Ga", 0.1667, 0.8333, 0.1164], ["Ga", 0.0, 0.0, 0.1164], ["Ga", 0.1667, 0.3333, 0.1164], ["Ga", 0.3333, 0.6667, 0.1164], ["Ga", 0.3333, 0.1667, 0.1164], ["Ga", 0.5, 0.5, 0.1164], ["Ga", 0.6667, 0.8333, 0.1164], ["Ga", 0.5, 0.0, 0.1164], ["Ga", 0.6667, 0.3333, 0.1164], ["Ga", 0.8333, 0.6667, 0.1164], ["Ga", 0.8333, 0.1667, 0.1164], ["N", 0.1667, 0.6667, 0.1308], ["N", 0.3333, 1.0, 0.1308], ["N", 0.1667, 0.1667, 0.1308], ["N", 0.3333, 0.5, 0.1308], ["N", 0.5, 0.8333, 0.1308], ["N", 0.5, 0.3333, 0.1308], ["N", 0.6667, 0.6667, 0.1308], ["N", 0.8333, 1.0, 0.1308], ["N", 0.6667, 0.1667, 0.1308], ["N", 0.8333, 0.5, 0.1308], ["N", 0.0, 0.8333, 0.1308], ["N", 1.0, 0.3333, 0.1308], ["Ga", 0.1667, 0.6667, 0.1747], ["Ga", 0.3333, 1.0, 0.1747], ["Ga", 0.1667, 0.1667, 0.1747], ["Ga", 0.3333, 0.5, 0.1747], ["Ga", 0.5, 0.8333, 0.1747], ["Ga", 0.5, 0.3333, 0.1747], ["Ga", 0.6667, 0.6667, 0.1747], ["Ga", 0.8333, 1.0, 0.1747], ["Ga", 0.6667, 0.1667, 0.1747], ["Ga", 0.8333, 0.5, 0.1747], ["Ga", 0.0, 0.8333, 0.1747], ["Ga", 1.0, 0.3333, 0.1747], ["N", 0.0, 0.5, 0.189], ["N", 0.1667, 0.8333, 0.189], ["N", 0.0, 0.0, 0.189], ["N", 0.1667, 0.3333, 0.189], ["N", 0.3333, 0.6667, 0.189], ["N", 0.3333, 0.1667, 0.189], ["N", 0.5, 0.5, 0.189], ["N", 0.6667, 0.8333, 0.189], ["N", 0.5, 0.0, 0.189], ["N", 0.6667, 0.3333, 0.189], ["N", 0.8333, 0.6667, 0.189], ["N", 0.8333, 0.1667, 0.189], ["Ga", 0.0, 0.5, 0.2329], ["Ga", 0.1667, 0.8333, 0.2329], ["Ga", 0.0, 0.0, 0.2329], ["Ga", 0.1667, 0.3333, 0.2329], ["Ga", 0.3333, 0.6667, 0.2329], ["Ga", 0.3333, 0.1667, 0.2329], ["Ga", 0.5, 0.5, 0.2329], ["Ga", 0.6667, 0.8333, 0.2329], ["Ga", 0.5, 0.0, 0.2329], ["Ga", 0.6667, 0.3333, 0.2329], ["Ga", 0.8333, 0.6667, 0.2329], ["Ga", 0.8333, 0.1667, 0.2329], ["N", 0.1667, 0.6667, 0.2472], ["N", 0.3333, 1.0, 0.2472], ["N", 0.1667, 0.1667, 0.2472], ["N", 0.3333, 0.5, 0.2472], ["N", 0.5, 0.8333, 0.2472], ["N", 0.5, 0.3333, 0.2472], ["N", 0.6667, 0.6667, 0.2472], ["N", 0.8333, 1.0, 0.2472], ["N", 0.6667, 0.1667, 0.2472], ["N", 0.8333, 0.5, 0.2472], ["N", 0.0, 0.8333, 0.2472], ["N", 1.0, 0.3333, 0.2472], ["H", 0.3333, 1.0, 0.2701], ["H", 0.1667, 0.1667, 0.2701], ["H", 0.3333, 0.5, 0.2701], ["H", 0.5, 0.8333, 0.2701], ["H", 0.6667, 0.6667, 0.2701], ["H", 0.6667, 0.1667, 0.2701], ["H", 0.8333, 0.5, 0.2701], ["H", 0.0, 0.8333, 0.2701], ["H", 1.0, 0.3333, 0.2701], ["O", 0.1622, 0.8136, 0.8844], ["Zr", 0.3309, 0.8253, 0.6943], ["Zr", 0.297, 0.2177, 0.8232], ["Zr", 0.5275, 0.8645, 0.8214], ["Zr", 0.9886, 0.7415, 0.6994], ["O", 0.4824, 0.9678, 0.6692], ["O", 0.561, 0.715, 0.8388], ["O", 0.677, 0.3391, 0.9633], ["O", 0.6035, 0.5288, 0.8865], ["O", 0.6406, 0.5908, 0.7777], ["O", 0.1705, 0.8728, 0.7626], ["Zr", 0.75, 0.0044, 0.7633], ["O", 0.3404, 0.6796, 0.9579], ["O", 0.4292, 0.9503, 0.892], ["Zr", 0.917, 0.1696, 0.8241], ["Si", 0.8906, 0.5802, 0.8188], ["Zr", 0.5061, 0.8191, 0.9292], ["O", 0.6467, 0.3174, 0.7435], ["O", 0.646, 0.9892, 0.7253], ["Zr", 0.4338, 0.5674, 0.874], ["O", 0.063, 0.9332, 0.7166], ["O", 0.0118, 0.0772, 0.9], ["O", 0.8631, 0.2362, 0.8579], ["O", 0.0391, 0.3439, 0.9034], ["N", 0.3315, 0.6828, 0.8985], ["Si", 0.6811, 0.6835, 0.679], ["O", 0.3358, 0.6544, 0.6735], ["O", 0.9605, 0.4838, 0.9609], ["O", 0.7298, 0.2471, 0.9153], ["O", 0.92, 0.5104, 0.849], ["O", 0.555, 0.0595, 0.8371], ["Zr", 0.4994, 0.2264, 0.7051], ["O", 0.2022, 0.3245, 0.6715], ["Zr", 0.1483, 0.2538, 0.8837], ["O", 0.8695, 0.7929, 0.915], ["N", 0.5669, 0.8134, 0.7793], ["O", 0.551, 0.0194, 0.9554], ["O", 0.2061, 0.3809, 0.9614], ["O", 0.6776, 0.8224, 0.6667], ["O", 0.4848, 0.2281, 0.8086], ["Zr", 0.8693, 0.9741, 0.9311], ["O", 0.8123, 0.5218, 0.9162], ["Zr", 0.136, 0.1254, 0.6942], ["Si", 0.334, 0.9229, 0.7556], ["Si", 0.3388, 0.3699, 0.9455], ["N", 0.6976, 0.1672, 0.7859], ["O", 0.7283, 0.5591, 0.833], ["O", 0.9998, 0.0074, 0.9621], ["Zr", 0.141, 0.3505, 0.7673], ["O", 0.8164, 0.4647, 0.7894], ["N", 0.6686, 0.8015, 0.9552], ["O", 0.0502, 0.5699, 0.9069], ["Zr", 0.4468, 0.1211, 0.8695], ["O", 0.9008, 0.3394, 0.7479], ["O", 0.0342, 0.3683, 0.8046], ["Zr", 0.6755, 0.6385, 0.9281], ["N", 0.4052, 0.9613, 0.7898], ["N", 0.2853, 0.5861, 0.784], ["O", 0.0957, 0.1858, 0.8401], ["O", 0.6969, 0.9993, 0.9142], ["Zr", 0.1759, 0.5526, 0.8219], ["O", 0.7081, 0.6963, 0.7139], ["Si", 0.701, 0.1194, 0.9365], ["Zr", 0.7745, 0.01, 0.6928], ["N", 0.3177, 0.4189, 0.9106], ["O", 0.1351, 0.6882, 0.7132], ["O", 0.2892, 0.0154, 0.8398], ["O", 0.1746, 0.8338, 0.669], ["O", 0.9772, 0.4997, 0.6703], ["O", 0.82, 0.6828, 0.6655], ["O", 0.7528, 0.9656, 0.8172], ["Zr", 0.3467, 0.4904, 0.7003], ["O", 0.363, 0.7983, 0.7418], ["O", 0.1746, 0.2002, 0.7352], ["O", 0.2727, 0.3207, 0.7892], ["O", 0.4579, 0.4239, 0.8416], ["O", 0.8276, 0.1768, 0.6696], ["O", 0.07, 0.6536, 0.8089], ["Zr", 0.7248, 0.7396, 0.8068], ["O", 0.6219, 0.3168, 0.8654], ["O", 0.1296, 0.803, 0.9549], ["O", 0.3811, 0.0198, 0.7248], ["O", 0.32, 0.1534, 0.6744], ["Si", 0.8128, 0.4744, 0.9509], ["O", 0.8414, 0.8725, 0.7709], ["Zr", 0.9969, 0.4817, 0.7138], ["O", 0.3169, 0.7701, 0.8432], ["Si", 0.3002, 0.7979, 0.8797], ["O", 0.9698, 0.0138, 0.6675], ["O", 0.4422, 0.6218, 0.7326], ["O", 0.9057, 0.0479, 0.725], ["Si", 0.7701, 0.3251, 0.7681], ["O", 0.8299, 0.1458, 0.9589], ["Zr", 0.1708, 0.8713, 0.8098], ["Zr", 0.0401, 0.0055, 0.7593], ["O", 0.3271, 0.2253, 0.9569], ["O", 0.531, 0.5524, 0.6678], ["Si", 0.4157, 0.6983, 0.7613], ["O", 0.4951, 0.495, 0.9583], ["O", 0.3169, 0.2028, 0.8731], ["O", 0.9258, 0.7505, 0.8128], ["O", 0.9707, 0.1432, 0.7778], ["Si", 0.6057, 0.4494, 0.8557], ["Zr", 0.6751, 0.5256, 0.7405], ["Zr", 0.0239, 0.7355, 0.9182], ["O", 0.6235, 0.2994, 0.6717], ["Si", 0.539, 0.1181, 0.8035], ["O", 0.4782, 0.3928, 0.7157], ["Zr", 0.8815, 0.3858, 0.8862], ["Zr", 0.1851, 0.519, 0.9263], ["N", 0.8718, 0.5736, 0.7247], ["O", 0.5795, 0.722, 0.903], ["O", 0.1671, 0.4435, 0.7234], ["O", 0.2378, 0.4672, 0.8547], ["O", 0.1437, 0.0368, 0.7982], ["O", 0.8089, 0.6165, 0.9636]]}, "definitions": "The barrier for holes is the channel's valence edge less the insulator's, and that for electrons is the insulator's conduction edge less the channel's. By our own rule, the glass's valence edge passes over one filled level for every 20 anions, which in oxides usually puts it 0.2 to 0.7 eV under the highest, and with nitrogen can put it further. Its conduction edge passes over up to as many empty levels that are spread over fewer than ten atoms.", "run_times": ["r²SCAN and HSE06 on the channel's crystal (4 atoms): 11 s on 16 vCPUs (Intel Xeon).", "melt, quench and vibrations of the glass with PET-MAD, 6 runs (105 atoms): 953 to 1,936 s each on 4 vCPUs (AMD EPYC, Intel Xeon).", "r²SCAN relaxation of the glass in the DFT code, 6 runs (105 atoms): 197 to 907 s each on 16 vCPUs (AMD EPYC, Intel Xeon).", "levels of the glass in the DFT code, once with HSE06 and twice with dielectric-dependent PBE0, 6 runs (105 atoms): 199 to 550 s each on 16 vCPUs (AMD EPYC, Intel Xeon).", "melt and quench of the insulator on the channel with PET-MAD, 10 runs (284 atoms): 659 to 1,683 s each on 16 vCPUs (AMD EPYC, Intel Xeon).", "r²SCAN relaxation of the stack in the DFT code, 10 runs (374 atoms): 329 to 1,297 s each on 16 vCPUs (Intel Xeon)."]}